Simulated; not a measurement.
{"material": "amorphous Si₈₈Al₁₂ oxide", "family": "silicate glasses and oxynitrides", "design": {"base": "Si", "second": "Al", "second_percent": 12, "third": null, "third_percent": 0, "fourth": null, "fourth_percent": 0, "nitrogen": 0}, "nominal_atomic_percent": {"Al": 4.08, "O": 65.99, "Si": 29.93}, "method": "The learned potential PET-MAD-S 1.6 cooled 6 melts of about 100 atoms (starting temperature 4200 to 4500 K) at 92 to 99 K/ps, with its pressure corrected to DFT's, to 45% of their starting temperature, and then to 300 K in a few ps. r²SCAN+rVV10 then relaxed each glass's atoms and volume at 0 K. Springs kept the hot anions from pairing. So fast a quench leaves more disorder than a real glass has, and the composition may really crystallise or unmix. VASP then calculated the cells in r²SCAN+rVV10 at one k-point, without spin. A cell counts as relaxed if no force is over 0.15 eV/Å. A learned potential proposes how the ions follow a strain or a field, and directions in which it slides are pinned. That can leave one cell's modulus a fifth too high. The moduli are Voigt's averages, an upper bound. Neighbours are counted within 1.32 times the cation's usual distance to its three nearest anions, and their means are over the cations. The mean bond length averages each kind of bond's median. The formation energy is from the elements' crystals and molecules, whose runs had their own cutoff and k-meshes, with no correction. The electrons' responses are plain r²SCAN's. The spectrum is of independent electrons on a finer mesh, with the empty bands raised by HSE06's shift. Tauc's line is fitted where α is 30,000 to 200,000 per cm, and no gap is given where it ends well below the cells' lowest transitions. The index is at 633 nm, from ε∞ in a finite field, with that spectrum's dispersion.", "check_against_measurements": {"summary": "Against measurements on dense films and bulk glasses of oxides and oxynitrides, this method's mean error, and its root-mean-square error in a change, were: density 1% low and 5% (45 cases); Young's modulus 18% low and 21% (29 cases); index 1% high and 3% (34 cases); dielectric constant κ 3% low and 37% (76 cases); Tauc gap 13% low and 23% (31 cases, and 1 with no value). Over amorphous materials of all sorts, they were 1% high and 2% for 50 bond lengths, and 1% high and 13% for 53 coordination numbers. No formation energy or thermal conductivity was compared.", "properties": {"density": {"bar": "met", "least_change_taken_as_resolved": "12%"}, "Young's modulus": {"bar": "missed, with an error in a change of 21% (23% among films), against a bar of 11% and 64% for predicting no change", "least_change_taken_as_resolved": "26%"}, "refractive index": {"bar": "missed, with an error in a change of 4.1% among films, against a bar of 3.5% and 19% for predicting no change", "least_change_taken_as_resolved": "7%"}, "dielectric constant κ": {"bar": "missed, with an error in a change of 37% (45% among films), against a bar of 15% and 90% for predicting no change", "least_change_taken_as_resolved": "57%"}, "Tauc gap": {"bar": "missed, with an error in a change of 23%, against a bar of 9% and 39% for predicting no change", "least_change_taken_as_resolved": "26%"}, "mean bond length": {"bar": "missed, with an error in a change of 2.7% among films, against a bar of 2% and 22% for predicting no change", "least_change_taken_as_resolved": "4%"}, "mean coordination number": {"bar": "missed, with an error in a change of 13% (15% among films), against a bar of 10% and 69% for predicting no change", "least_change_taken_as_resolved": "17%"}}}, "density_g_per_cm3": {"mean": 2.305, "standard_error": 0.052, "cells": 6}, "youngs_modulus_gpa": {"mean": 73.013, "standard_error": 3.756, "cells": 6}, "refractive_index": {"mean": 1.479, "standard_error": 0.007, "cells": 4}, "static_dielectric_constant": {"mean": 4.011, "standard_error": 0.039, "cells": 4}, "tauc_gap_ev": {"mean": 7.388, "standard_error": 0.069, "cells": 4}, "mean_coordination": {"mean": 4.005, "standard_error": 0.009, "cells": 6}, "mean_bond_length_angstrom": {"mean": 1.634, "standard_error": 0.002, "cells": 6}, "formation_energy_ev_per_atom": {"mean": -2.983, "standard_error": 0.006, "cells": 6}, "reuss_lower_bound_on_youngs_modulus_gpa": 62.498, "neighbours": {"Al": {"O": {"number": 4.042, "median_distance_angstrom": 1.739}}, "O": {"Al": {"number": 0.245, "median_distance_angstrom": 1.739}, "Si": {"number": 1.818, "median_distance_angstrom": 1.62}}, "Si": {"O": {"number": 4.0, "median_distance_angstrom": 1.62}}}, "spectrum": {"note": "Near and below the gap it includes the defect states that so fast a quench leaves.", "photon_energy_ev": [6.4, 6.9, 7.4, 7.9, 8.4, 8.9, 9.4, 9.9, 10.4], "epsilon_2": [0.002, 0.012, 0.026, 0.062, 0.149, 0.292, 0.491, 0.718, 1.018]}, "notes_on_the_results": {"remarks": ["HSE06's highest filled and lowest empty levels at Γ, which may be a defect's, lie 6.38, 6.94, 5.89, 6.65 eV apart in the cells. It puts the six levels on each side of the gap 1.15 eV further apart, on average, than r²SCAN does.", "Tauc's line is fitted to the cells' mean r²SCAN spectrum of independent electrons, raised by that much, where α is 30,000 to 200,000 cm⁻¹. α first reaches 10,000 cm⁻¹ at 7.70 eV and 100,000 cm⁻¹ at 9.15 eV.", "The cells' own indices are 1.464, 1.495, 1.474, 1.483, and those cells' mean density is 2.289 g/cm³."]}, "run_times": ["melt and quench on the learned potential PET-MAD-S 1.6 (with VASP's single points, to correct its pressure), 6 runs (100 atoms): 4,462 to 6,325 s each on 4 vCPUs (AMD EPYC).", "r²SCAN+rVV10 relaxation in VASP, 6 runs (100 atoms): 237 to 662 s each on 16 vCPUs (AMD EPYC, Intel Xeon).", "r²SCAN response to a field in VASP, 4 runs (100 atoms): 795 to 1,413 s each on 16 vCPUs (AMD EPYC).", "r²SCAN+rVV10 force constants in VASP, 4 runs (100 atoms): 339 to 632 s each on 16 vCPUs (AMD EPYC, Intel Xeon).", "r²SCAN+rVV10 elastic constants in VASP, 6 runs (100 atoms): 612 to 1,342 s each on 16 vCPUs (AMD EPYC, Intel Xeon).", "HSE06 levels in VASP, 4 runs (100 atoms): 115 to 223 s each on 16 vCPUs (AMD EPYC).", "r²SCAN optical spectrum in VASP, 4 runs (100 atoms): 411 to 675 s each on 16 vCPUs (AMD EPYC).", "r²SCAN response to a field in VASP (again, by damped steps, as the Born charges had missed their sum rule), 3 runs (100 atoms): 1,485 to 2,352 s each on 16 vCPUs (AMD EPYC)."]}